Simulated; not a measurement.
{"formula": "Ba5Rh2Au2", "space_group": "Cmce", "property": "orbital make-up of the electronic states", "method": {"name": "r²SCAN, with Löwdin's projections of the states", "program": "our DFT code", "known_error": "In our tests on 61 crystals, our DFT code and VASP agreed within 0.05 eV on a centre and 1 point on a share nine times in ten, but another choice of orbitals often changes a share by 10 to 60% of itself, and typically moves a centre by 0.1 eV, or by 0.3 for an early metal's d and 0.7 for a metal's p."}, "notes": ["Our DFT code projects the states on free atoms' orbitals, made orthogonal by Löwdin's method, and our own script averages over energy, so counts and shares are approximate.", "A shell's centre is the mean energy of the middle 80% of its filled states, over all its element's atoms, and its marks are the means around their 10% and 90% points. Its count includes its share of the bonds, so a formally empty shell has one too.", "Energies are from the Fermi level, and states are counted down to −12 eV, or −17 for Ba 5p. A shell may have gaps between its marks, so its centre is a mean and needn't be a level. Weight in a distant band can pull a mark far out, and the centre too.", "Densities of states are of both spins, and are converged to about 5%, except beside narrow peaks and in dips. Those at the Fermi level are averaged over about 0.1 eV, so beside a steep edge they take in its tail.", "The rest of the states lies in shells that aren't named, such as most elements' outer s, or in no orbital, as between the atoms. Most metals' empty p shells aren't projected on, so their neighbours' counts and shares take in part of that weight.", "The empty d shell of Ba is projected on for the shares, and not for the counts.", "The d shell of Ba is wide enough to take in part of the neighbours' states, so its weight at the Fermi level can be too high.", "These states are calculated without spin–orbit coupling, which would split Au 5d and Ba 5p."], "structure": {"cell": {"a": 16.589, "b": 8.503, "c": 8.378}, "sites": [["Ba", "4a", 0, 0, 0], ["Ba", "16g", 0.1294, 0.1715, 0.3323], ["Rh", "8f", 0, 0.1191, 0.608], ["Au", "8d", 0.2065, 0, 0]], "relaxed_in": "r²SCAN", "starting_structure": "a calculated one from the Alexandria database"}, "values": {"filled_shells": {"Ba 5p": {"electrons_per_atom": 6.0, "centre_eV": -13.91, "lower_mark_eV": -14.4, "upper_mark_eV": -13.6}, "Rh 4d": {"electrons_per_atom": 9.0, "centre_eV": -1.46, "lower_mark_eV": -2.2, "upper_mark_eV": -0.7}, "Au 5d": {"electrons_per_atom": 9.9, "centre_eV": -4.63, "lower_mark_eV": -4.8, "upper_mark_eV": -4.5}}, "states_at_the_fermi_level_per_eV_per_atom": 0.7, "mean_states_per_eV_per_atom_in_ranges_from_the_fermi_level": {"−1.5 to 0 eV": 1.12, "−0.3 to 0 eV": 0.71, "0 to 0.3 eV": 0.63, "0 to 1.5 eV": 0.77}, "shares_at_the_fermi_level_percent": {"Ba 5d": 53, "Rh 4d": 17, "Au 5d": 1, "the rest": 30}, "states_at_the_fermi_level_per_eV_per_atom_of_its_element": {"Ba 5d": 0.66, "Rh 4d": 0.53, "Au 5d": 0.027}}, "ground_state": {"method": "r²SCAN", "program": "our DFT code", "energy_above_hull_meV_per_atom": 36, "magnetic_order": "none"}, "notes_on_the_results": {"notes": ["Within 1.5 eV of the Fermi level the density of states, per eV and atom and averaged over about 0.1 eV, is highest (2.52) at −1.40 eV. It stays above half of that from −1.63 to −1.18 eV, which reaches beyond those 1.5 eV. Within 1.5 eV of the Fermi level it is lowest (0.34) at −1.05 eV."]}, "run_times": {"this_property": ["Our DFT code, r²SCAN single point with density of states, 2 runs (18 atoms, 5×5×5 k-mesh, 648-point k-mesh for the density of states): 79 s to 1.9 min each on 16 vCPUs (Intel Xeon).", "Of these, the runs added for the analysis of the shells (methods run: r²SCAN) used 21 vCPU-minutes.", "Of these, the runs added for the analysis of the Fermi level (methods run: r²SCAN) used 30 vCPU-minutes.", "A calculation may also rest on runs that weren't added for it."]}}